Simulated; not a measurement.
{"fragment": "Br2", "formula": "Br2", "face": "W(110)", "about": "Part of a network of reactions for the thermal atomic layer deposition of W on itself. The slab was cut from the crystal at rev-vdW-DF2's lattice (a = 3.172 Å), and is 6.7 Å thick, with its lowest 50% of atoms held. In rev-vdW-DF2's tests of this slab with Cl, CO and an adatom, a finer k-mesh than the energies' moved an energy of adsorption by up to 0.04 eV (2.1%), a wider cell (where the site was the same) by 0.010 eV (0.5%), and more held layers by 0.02 eV (0.8%), where the percentages are of those energies' mean size.", "method": "Plane-wave PAW DFT. rev-vdW-DF2 made the structures and vibrations, from starts that learned potentials proposed, and r²SCAN+rVV10, optB88-vdW and RPBE are single points on those structures. optB88-vdW is close kin to rev-vdW-DF2, so their agreement shows little, and RPBE has no dispersion, so it binds large fragments too weakly. A star marks what is adsorbed. Each fragment is alone in its cell on a clean face, where a film that grows is crowded and rough. Energies are electronic, with no zero-point energy unless they say so. The slab is W64, with its lowest 32 atoms held, in a cell of 1.14 nm² by 22.5 Å, with a dipole correction. Its k-mesh is 3×3 for structures and 3×3 for energies, which are extrapolated from a Gaussian smearing of 0.2 eV. Each energy had a search for lower electronic states. rev-vdW-DF2's also tested for a magnet, and the other methods have spin only where it found one. Free molecules and solids were relaxed in rev-vdW-DF2 too, in cells and meshes of their own, and each method has one cutoff for them and the slab. Atoms count as bonded within 1.22 times the sum of their covalent radii plus 0.1 Å, and hollows of different stacking aren't told apart. Wavenumbers are with the slab held still, so by the reduced mass the stretch of a bond to one of its atoms is too low, by up to about half where that atom is much the lighter.", "search": "The learned potential PET-MAD relaxed 40 starts, which were made by docking it at random sites. Another learned potential relaxed 48 more starts. DFT relaxed 2 of the proposed structures.", "known_errors": ["Against 9 binding energies of H, O and small molecules on Ru, Rh and Ir, derived from measurements, the mean absolute error was 0.33 eV (29% of the mean size) in rev-vdW-DF2, 0.49 (43%) in r²SCAN+rVV10, 0.33 (29%) in optB88-vdW and 0.29 (25%) in RPBE. In rev-vdW-DF2, all of them were too strong. RPBE's error is mostly that of NH₃ and two alkanes, which it binds too weakly or not at all. In rev-vdW-DF2, 7 differences between them of over 0.2 eV (0.61 on average) were 25% off, and 100% had the right sign. So rev-vdW-DF2 missed our pass mark (0.2 eV and 25%, with differences under 50% off and 85% right in sign). Trends between faces are barely tested. No measured case had a halogen, a precursor or a large ligand, or was on Mo or a compound.", "A random 75 early fragments were searched again, about three times as hard and from another seed. In rev-vdW-DF2 that found a state over 0.1 eV lower (3% of a mean formation energy) in 6 of them, by at most 0.8 eV. The larger ones among them had had about 50 to 65 starts on PET-MAD, where later ones have 112."], "first_starts_that_became_something_else_on_PET-MAD": {"2 Br*": 40}, "outcome": "No minimum was found in which it stays whole. In rev-vdW-DF2 the lowest of its starts relaxed to 2 Br*.", "run_times": ["a search for a fragment's poses with the learned potential PET-MAD (66 atoms): 69 s on 16 vCPUs (AMD EPYC).", "relaxations with a learned potential, and not DFT (66 atoms): 6 s on one shared H100.", "rev-vdW-DF2 relaxation of a slab, 3 runs (64 to 66 atoms): 78 to 302 s each on 16 vCPUs (AMD EPYC, Intel Xeon).", "rev-vdW-DF2 single point on a slab, with a search for lower electronic states, 2 runs (64 atoms): 35 to 337 s each on 16 vCPUs (AMD EPYC).", "r²SCAN+rVV10 single point on a slab, with a search for lower electronic states (64 atoms): 196 s on 16 vCPUs (Intel Xeon).", "optB88-vdW single point on a slab, with a search for lower electronic states (64 atoms): 75 s on 16 vCPUs (AMD EPYC).", "RPBE single point on a slab, with a search for lower electronic states (64 atoms): 36 s on 16 vCPUs (AMD EPYC)."]}